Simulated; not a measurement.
{"formula": "MgC2", "space_group": "P4_2/mnm", "property": "electric field gradients and quadrupole couplings", "method": {"name": "r²SCAN", "program": "dft", "known_error": "In our tests on 74 crystals, 83 quadrupole couplings of various elements lay typically 10% from the measured ones, and within 25% four times in five, though small ones can be far off."}, "notes": ["The gradients are for atoms at rest. Vzz is the tensor's principal value of largest size. A coupling is the size of eQVzz/h, for the isotope's tabulated quadrupole moment Q (Stone, IAEA, INDC(NDS)-0833, 2021).", "The remaining notes are on the crystal's structure and ground state.", "The gap in r²SCAN is typically 20 to 30% too narrow, by our tests."], "values": {"sites": {"Mg": {"Vzz_1e21_V_per_m2": -4.81, "asymmetry": 0.44, "Vzz_axis": "at right angles to c (towards a neighbouring C)", "isotope": "25Mg", "quadrupole_coupling_size_MHz": 23.1, "highest_NQR_line_MHz": 6.7}, "C": {"Vzz_1e21_V_per_m2": -6.8, "asymmetry": 0.04}}}, "structure": {"cell": {"a": 3.936, "c": 4.935}, "sites": [["Mg", "2a", 0, 0, 0], ["C", "4f", 0.3882, 0.3882, 0]], "relaxed_in": "r²SCAN", "starting_structure": "a calculated one from the Materials Project"}, "ground_state": {"method": "r²SCAN", "program": "dft", "energy_above_hull_meV_per_atom": 310, "magnetic_order": "none"}, "run_times": {"this_property": ["r²SCAN single point with electric field gradients (6 atoms, 490 k-points): 3 s on 4 vCPUs (AMD EPYC)."]}}